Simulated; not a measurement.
{"material": "K on ZnSe(001)", "family": "semiconductors under one contact", "design": {"semiconductor": "ZnSe", "face": "(001)", "contact": "K"}, "name": "K on ZnSe(001)", "semiconductor": "ZnSe", "semiconductor_face": "(001)", "contact": "K", "contact_structure": "bcc", "contact_space_group": "Im-3m", "spin": "none, so any magnetic order is left out", "terminating_element": null, "segregated_element": null, "method": "Periodic cells of alternating semiconductor and contact, each with two interfaces and its own orientation of the contact, which takes the strain. The learned potential PET-MAD chose each cell's endings and arrangement. Our DFT code then relaxed all but the semiconductor's middle in r²SCAN (PAW, 480 eV). A barrier joins r²SCAN's Fermi level to the bulk's HSE06 band edges through the electrostatic potential in that middle, with spin–orbit coupling in the valence edge. It and the interface energy are means of the cell's two interfaces. The interface energy is against the bulk semiconductor and the strained contact, whose strain energy is the learned potential's, at the chemical potentials given, and against the pure element for any added atoms. A relaxation has settled once its forces are under 0.12 eV/Å and the next step promises under 0.03 eV, or once they are under 0.35 eV/Å and two steps have gained under 0.03 eV.", "check_against_measurements": {"summary": "The calculated electron barriers were compared with 84 published values, for cleanly laid metals and a few silicides on 16 semiconductors, and their difference between two semiconductors under one contact was 0.42 eV off (root mean square), or 0.38 eV without two partly finished cases. Diamond, SiC, GaN and ZnO were then set aside, as their barriers had been 0.6 to 1.2 eV off in separate checks of changing the contact, and on the other eleven it was 0.30 eV off, against 0.58 eV for predicting none, with barriers that were 0.16 eV too low on average, and nearly 0.4 eV on ZnS, ZnTe and CdTe. The difference between two contacts on one III–V crystal was worse than predicting none, and so was that between two nitrides or other such compounds on Si or Ge. On Ge, counting a later comparison, six of the seven contacts that were calculated under 0.35 eV measure 0.49 to 0.60. The ordered alloys, InAs, GaSb, AlSb, AlP, BP, BAs, BeTe, CdSe, the polar faces of CdS, compound contacts on any of these but Si and Ge, hole barriers, interface energies and the effect of changing the face are unchecked.", "properties": {"electron barrier": {"bar": "missed, with an error in a change of 0.42 eV, against a bar of 0.40 and 1.50 for predicting no change, once two partly finished cases are counted", "least_change_taken_as_resolved": "0.45 eV"}}, "failed": {"a barrier's change between two contacts on one III–V crystal": "an error in a change of 0.22 eV, against a bar of 0.40 and 0.17 for predicting no change", "a barrier's change between two nitrides or other such compounds on Si or Ge": "an error in a change of 0.36 eV, against a bar of 0.40 and 0.26 for predicting no change"}}, "notes": ["every interface is clean and at 0 K; the search lets the outer 3 to 4 Å of each crystal mix, which for a reactive metal can take up most or all of the contact, as that may be only 11 Å thick", "the search is short and can miss the lowest arrangement, and the barriers have no image lowering or band bending", "the k-mesh is shifted to leave out the zone's centre, so states at a band's very edge aren't sampled; a negative barrier means that the Fermi level lies in the band, and its size is rough", "VASP supplied the band edges' small steps from the k-mesh to the true extrema, and the spin–orbit shift"], "caution": "Some of these results are doubtful; see the notes after them.", "electron_barrier_eV": 1.67, "hole_barrier_eV": 0.62, "hse06_band_gap_eV": 2.29, "interface_energy_J_per_m2": -1.86, "values_are": "means over the cells", "cells_without_a_result": 0, "barrier_standard_error_eV": 0.35, "barrier_standard_error_is": "from the difference between a cell's two interfaces", "chemical_potentials_against_the_elements_eV": {"Zn": -0.85, "Se": -0.85, "K": 0.0}, "cells": [{"contact_face": "(100)", "contact_strains_percent": [6.1, 6.1], "area_angstrom2": 64.2, "formula": "K11Se37Zn31", "electron_barrier_eV": 1.95, "hole_barrier_eV": 0.34, "interface_energy_J_per_m2": -1.87, "rough_electron_barriers_at_the_semiconductors_upper_and_lower_faces_from_the_field_in_its_middle_eV": [1.5, 2.39], "depth_of_the_deepest_atom_whose_bonding_differs_from_the_bulks_angstrom": 5.6, "k_mesh": [4, 4, 1], "largest_force_eV_per_angstrom": 0.059, "relaxation_settled": true, "thickest_mixed_layer_angstrom": 5.1, "contact_atoms": 11, "contact_atoms_over_3.6_angstrom_from_the_semiconductors": 0, "structure_from_the_learned_potential": {"lattice_angstrom": [[8.015, 0.0, 0.0], [0.0, 8.015, 0.0], [2.748, -2.104, 31.753]], "species": ["Se", "Se", "Se", "Zn", "K", "K", "Zn", "Se", "Se", "K", "K", "Zn", "Zn", "Se", "Se", "Se", "Se", "Zn", "Zn", "Zn", "Zn", "Se", "Se", "Se", "Se", "Zn", "Zn", "Zn", "Zn", "Se", "Se", "Se", "Se", "Zn", "Zn", "Zn", "Zn", "Se", "Se", "Se", "Se", "Zn", "Zn", "Zn", "Zn", "Se", "Se", "Se", "Se", "Zn", "Zn", "Zn", "Zn", "Se", "Se", "Se", "Se", "Zn", "Zn", "Zn", "Zn", "Zn", "Se", "Se", "Se", "Se", "K", "K", "K", "Se", "Zn", "Se", "Zn", "Se", "Se", "K", "K", "K", "K"], "cartesian_positions_angstrom": [[4.176, 2.122, -15.157], [5.974, 6.862, -13.106], [2.028, 6.974, -13.613], [4.018, 0.489, -13.308], [2.159, 3.667, -13.004], [5.98, 3.636, -13.008], [8.063, 7.986, -12.77], [8.052, 1.888, -11.327], [4.012, 1.873, -11.226], [4.014, 6.371, -10.334], [-0.036, 6.103, -10.078], [2.03, 1.904, -9.749], [6.018, 1.893, -9.771], [2.008, 4.049, -8.618], [6.008, 4.034, -8.617], [6.024, 7.941, -8.398], [1.99, 7.933, -8.408], [4.008, 3.995, -7.176], [0.001, 3.982, -7.174], [4.005, 0.02, -7.025], [0.002, 0.021, -7.001], [4.008, 5.977, -5.661], [4.006, 2.042, -5.649], [-0.002, 5.97, -5.656], [-0.0, 2.042, -5.64], [6.011, 2.004, -4.25], [6.011, 6.011, -4.25], [2.004, 2.004, -4.25], [2.004, 6.011, -4.25], [6.011, 4.007, -2.834], [6.011, 8.014, -2.834], [2.004, 4.007, -2.834], [2.004, 8.014, -2.834], [0.0, 8.014, -1.417], [0.0, 4.007, -1.417], [4.007, 8.014, -1.417], [4.007, 4.007, -1.417], [0.0, 2.004, 0.0], [0.0, 6.011, 0.0], [4.007, 2.004, 0.0], [4.007, 6.011, 0.0], [2.004, 6.011, 1.417], [2.004, 2.004, 1.417], [6.011, 6.011, 1.417], [6.011, 2.004, 1.417], [2.004, 8.014, 2.834], [2.004, 4.007, 2.834], [6.011, 8.014, 2.834], [6.011, 4.007, 2.834], [4.007, 4.007, 4.25], [4.007, 8.014, 4.25], [0.0, 4.007, 4.25], [0.0, 0.0, 4.25], [3.999, 5.99, 5.614], [3.986, 2.016, 5.618], [0.02, 6.038, 5.751], [0.012, 2.006, 5.699], [2.07, 2.16, 7.159], [5.94, 2.13, 7.083], [2.151, 5.806, 7.193], [5.891, 5.79, 7.13], [8.024, 7.681, 7.933], [2.203, -0.004, 8.471], [5.812, -0.028, 8.41], [5.995, 3.949, 8.618], [2.016, 3.994, 8.714], [-0.09, 2.208, 10.458], [3.936, 2.009, 10.524], [4.361, 5.938, 10.649], [1.925, 7.356, 12.581], [7.56, 6.959, 12.536], [7.158, 4.584, 12.952], [1.495, 4.996, 12.606], [5.93, 0.546, 12.525], [3.125, 3.572, 13.351], [4.799, 6.342, 14.626], [8.665, 1.733, 14.223], [5.413, 2.519, 15.026], [9.014, 5.727, 15.645]]}, "structure_relaxed_in_r2scan": {"lattice_angstrom": [[8.015, 0.0, 0.0], [0.0, 8.015, 0.0], [2.733, -2.099, 31.778]], "species": ["Se", "Se", "Se", "Zn", "K", "K", "Zn", "Se", "Se", "K", "K", "Zn", "Zn", "Se", "Se", "Se", "Se", "Zn", "Zn", "Zn", "Zn", "Se", "Se", "Se", "Se", "Zn", "Zn", "Zn", "Zn", "Se", "Se", "Se", "Se", "Zn", "Zn", "Zn", "Zn", "Se", "Se", "Se", "Se", "Zn", "Zn", "Zn", "Zn", "Se", "Se", "Se", "Se", "Zn", "Zn", "Zn", "Zn", "Se", "Se", "Se", "Se", "Zn", "Zn", "Zn", "Zn", "Zn", "Se", "Se", "Se", "Se", "K", "K", "K", "Se", "Zn", "Se", "Zn", "Se", "Se", "K", "K", "K", "K"], "cartesian_positions_angstrom": [[4.176, 2.134, -15.152], [5.975, 6.871, -13.113], [2.032, 6.972, -13.588], [4.023, 0.487, -13.306], [2.148, 3.658, -13.008], [5.972, 3.645, -12.993], [8.064, 7.997, -12.763], [8.048, 1.896, -11.318], [4.012, 1.859, -11.22], [4.005, 6.381, -10.351], [-0.034, 6.104, -10.098], [2.027, 1.908, -9.747], [6.019, 1.894, -9.771], [2.01, 4.054, -8.606], [6.007, 4.035, -8.606], [6.021, 7.943, -8.391], [1.99, 7.938, -8.397], [4.008, 3.99, -7.172], [0.0, 3.975, -7.172], [4.004, 0.022, -7.021], [-0.0, 0.024, -6.997], [4.008, 5.978, -5.658], [4.006, 2.041, -5.645], [-0.0, 5.97, -5.654], [0.001, 2.043, -5.637], [6.011, 2.004, -4.25], [6.011, 6.011, -4.25], [2.004, 2.004, -4.25], [2.004, 6.011, -4.25], [6.011, 4.007, -2.834], [6.011, 8.014, -2.834], [2.004, 4.007, -2.834], [2.004, 8.014, -2.834], [0.0, 8.014, -1.417], [0.0, 4.007, -1.417], [4.007, 8.014, -1.417], [4.007, 4.007, -1.417], [0.0, 2.004, 0.0], [0.0, 6.011, 0.0], [4.007, 2.004, 0.0], [4.007, 6.011, 0.0], [2.004, 6.011, 1.417], [2.004, 2.004, 1.417], [6.011, 6.011, 1.417], [6.011, 2.004, 1.417], [2.004, 8.014, 2.834], [2.004, 4.007, 2.834], [6.011, 8.014, 2.834], [6.011, 4.007, 2.834], [4.007, 4.007, 4.25], [4.007, 8.014, 4.25], [0.0, 4.007, 4.25], [0.0, 0.0, 4.25], [3.998, 5.991, 5.614], [3.989, 2.015, 5.62], [0.016, 6.029, 5.751], [0.012, 2.009, 5.701], [2.069, 2.133, 7.142], [5.945, 2.107, 7.073], [2.148, 5.836, 7.176], [5.892, 5.825, 7.116], [8.026, 7.678, 7.954], [2.207, -0.002, 8.495], [5.817, -0.019, 8.441], [5.973, 3.958, 8.594], [2.029, 3.992, 8.679], [-0.09, 2.192, 10.493], [3.92, 1.98, 10.575], [4.394, 5.942, 10.731], [1.936, 7.369, 12.612], [7.572, 6.961, 12.568], [7.157, 4.583, 12.949], [1.496, 5.004, 12.644], [5.94, 0.552, 12.559], [3.148, 3.585, 13.338], [4.788, 6.354, 14.667], [8.675, 1.75, 14.238], [5.428, 2.544, 15.057], [9.0, 5.756, 15.686]]}}, {"contact_face": "(110)", "contact_strains_percent": [6.1, 0.0], "area_angstrom2": 64.2, "formula": "K13Se37Zn31", "electron_barrier_eV": 1.08, "hole_barrier_eV": 1.21, "interface_energy_J_per_m2": -1.88, "rough_electron_barriers_at_the_semiconductors_upper_and_lower_faces_from_the_field_in_its_middle_eV": [0.14, 2.03], "k_mesh": [4, 4, 1], "largest_force_eV_per_angstrom": 0.056, "relaxation_settled": true, "thickest_mixed_layer_angstrom": 4.7, "contact_atoms": 13, "contact_atoms_over_3.6_angstrom_from_the_semiconductors": 0, "structure_from_the_learned_potential": {"lattice_angstrom": [[-8.015, 0.0, 0.0], [-4.007, -8.015, 0.0], [3.312, -2.166, 34.534]], "species": ["Se", "K", "K", "K", "K", "Se", "Se", "Se", "Se", "Zn", "Zn", "Zn", "Zn", "Se", "Se", "Se", "Se", "Zn", "Zn", "Zn", "Zn", "Se", "Se", "Se", "Se", "Zn", "Zn", "Zn", "Zn", "Se", "Se", "Se", "Se", "Zn", "Zn", "Zn", "Zn", "Se", "Se", "Se", "Se", "Zn", "Zn", "Zn", "Zn", "Se", "Se", "Se", "Se", "Zn", "Zn", "Zn", "Zn", "Se", "Se", "Se", "Se", "Zn", "Zn", "Zn", "Zn", "Se", "Se", "Se", "Se", "Zn", "Zn", "K", "K", "Se", "K", "Se", "Zn", "Se", "Se", "K", "K", "K", "K", "K", "K"], "cartesian_positions_angstrom": [[-7.443, -6.665, -15.538], [-6.144, -4.231, -12.76], [-5.994, -7.841, -12.702], [-10.005, -7.834, -12.661], [-9.913, -4.158, -12.605], [-7.999, -1.982, -11.506], [-4.013, -2.033, -11.615], [-4.007, -5.974, -11.271], [-8.013, -6.057, -11.149], [-1.993, -1.985, -10.036], [-6.008, -2.021, -10.038], [-5.987, -6.006, -9.81], [-10.041, -6.015, -9.795], [-2.015, -3.943, -8.5], [-6.013, -0.068, -8.495], [-5.993, -3.952, -8.488], [-1.996, -0.054, -8.492], [-8.014, -3.984, -7.105], [-4.006, -0.015, -7.096], [-4.0, -3.98, -7.077], [-8.009, -0.037, -7.086], [-4.006, -6.016, -5.678], [-8.015, -6.007, -5.682], [-8.015, -2.014, -5.637], [-4.007, -1.995, -5.637], [-6.011, -2.004, -4.25], [-2.004, -2.004, -4.25], [-6.011, -6.011, -4.25], [-10.018, -6.011, -4.25], [-6.011, 0.0, -2.834], [-2.004, 0.0, -2.834], [-6.011, -4.007, -2.834], [-10.018, -4.007, -2.834], [-4.007, -4.007, -1.417], [-8.014, -4.007, -1.417], [0.0, 0.0, -1.417], [-4.007, 0.0, -1.417], [-4.007, -2.004, 0.0], [-8.014, -2.004, 0.0], [-4.007, -6.011, 0.0], [-8.014, -6.011, 0.0], [-10.018, -6.011, 1.417], [-6.011, -6.011, 1.417], [-6.011, -2.004, 1.417], [-2.004, -2.004, 1.417], [-10.018, -4.007, 2.834], [-6.011, -4.007, 2.834], [-6.011, 0.0, 2.834], [-2.004, 0.0, 2.834], [-4.007, 0.0, 4.25], [0.0, 0.0, 4.25], [-4.007, -4.007, 4.25], [-8.014, -4.007, 4.25], [-7.996, -6.01, 5.681], [-4.027, -6.016, 5.713], [-4.011, -2.007, 5.662], [-8.025, -1.997, 5.68], [-6.011, -2.028, 7.053], [-2.022, -1.978, 7.066], [-9.998, -5.966, 7.06], [-6.035, -6.012, 7.138], [-9.893, -3.936, 8.536], [-5.872, -0.025, 8.497], [-6.099, -3.971, 8.613], [-2.148, -0.052, 8.646], [-3.98, -7.572, 9.358], [-3.958, -4.665, 9.3], [-8.125, -5.868, 10.201], [-4.333, -1.877, 10.678], [-3.878, -6.062, 11.244], [-0.855, -0.833, 12.352], [-2.713, -3.041, 13.597], [-3.959, -1.158, 14.268], [-6.969, -7.136, 15.052], [-6.319, -1.298, 14.212], [-9.909, -6.114, 13.903], [-0.954, -1.722, 15.984], [-5.639, -4.435, 13.582], [-5.362, -0.577, 17.342], [-0.723, -3.839, 19.538], [-5.232, -6.252, 17.638]]}, "structure_relaxed_in_r2scan": {"lattice_angstrom": [[-8.015, 0.0, 0.0], [-4.007, -8.015, 0.0], [3.337, -2.113, 34.563]], "species": ["Se", "K", "K", "K", "K", "Se", "Se", "Se", "Se", "Zn", "Zn", "Zn", "Zn", "Se", "Se", "Se", "Se", "Zn", "Zn", "Zn", "Zn", "Se", "Se", "Se", "Se", "Zn", "Zn", "Zn", "Zn", "Se", "Se", "Se", "Se", "Zn", "Zn", "Zn", "Zn", "Se", "Se", "Se", "Se", "Zn", "Zn", "Zn", "Zn", "Se", "Se", "Se", "Se", "Zn", "Zn", "Zn", "Zn", "Se", "Se", "Se", "Se", "Zn", "Zn", "Zn", "Zn", "Se", "Se", "Se", "Se", "Zn", "Zn", "K", "K", "Se", "K", "Se", "Zn", "Se", "Se", "K", "K", "K", "K", "K", "K"], "cartesian_positions_angstrom": [[-7.46, -6.729, -15.614], [-6.136, -4.219, -12.752], [-6.0, -7.837, -12.72], [-10.005, -7.83, -12.686], [-9.915, -4.147, -12.622], [-8.0, -1.976, -11.486], [-4.013, -2.029, -11.577], [-4.0, -5.97, -11.246], [-8.014, -6.046, -11.144], [-2.0, -1.987, -10.028], [-6.002, -2.018, -10.03], [-5.989, -6.005, -9.805], [-10.032, -6.013, -9.789], [-2.013, -3.939, -8.48], [-6.012, -0.068, -8.476], [-5.996, -3.948, -8.472], [-1.997, -0.054, -8.476], [-8.014, -3.984, -7.106], [-4.006, -0.015, -7.096], [-4.003, -3.98, -7.078], [-8.01, -0.036, -7.088], [-4.006, -6.015, -5.665], [-8.014, -6.006, -5.667], [-8.014, -2.012, -5.624], [-4.006, -1.995, -5.623], [-6.011, -2.004, -4.25], [-2.004, -2.004, -4.25], [-6.011, -6.011, -4.25], [-10.018, -6.011, -4.25], [-6.011, 0.0, -2.834], [-2.004, 0.0, -2.834], [-6.011, -4.007, -2.834], [-10.018, -4.007, -2.834], [-4.007, -4.007, -1.417], [-8.014, -4.007, -1.417], [0.0, 0.0, -1.417], [-4.007, 0.0, -1.417], [-4.007, -2.004, 0.0], [-8.014, -2.004, 0.0], [-4.007, -6.011, 0.0], [-8.014, -6.011, 0.0], [-10.018, -6.011, 1.417], [-6.011, -6.011, 1.417], [-6.011, -2.004, 1.417], [-2.004, -2.004, 1.417], [-10.018, -4.007, 2.834], [-6.011, -4.007, 2.834], [-6.011, 0.0, 2.834], [-2.004, 0.0, 2.834], [-4.007, 0.0, 4.25], [0.0, 0.0, 4.25], [-4.007, -4.007, 4.25], [-8.014, -4.007, 4.25], [-7.995, -6.01, 5.68], [-4.027, -6.014, 5.715], [-4.011, -2.007, 5.666], [-8.023, -1.997, 5.679], [-6.014, -2.028, 7.054], [-2.018, -1.975, 7.064], [-9.994, -5.966, 7.057], [-6.04, -6.014, 7.135], [-9.881, -3.939, 8.519], [-5.868, -0.025, 8.491], [-6.105, -3.971, 8.602], [-2.152, -0.047, 8.63], [-3.98, -7.575, 9.353], [-3.954, -4.646, 9.29], [-8.135, -5.879, 10.252], [-4.369, -1.873, 10.747], [-3.86, -6.049, 11.225], [-0.885, -0.772, 12.421], [-2.722, -3.052, 13.545], [-3.952, -1.166, 14.235], [-6.924, -7.153, 14.941], [-6.312, -1.307, 14.16], [-9.913, -6.113, 13.989], [-0.954, -1.778, 15.991], [-5.631, -4.431, 13.633], [-5.363, -0.574, 17.367], [-0.72, -3.832, 19.582], [-5.255, -6.254, 17.632]]}}, {"contact_face": "(310)", "contact_strains_percent": [6.1, 0.7], "area_angstrom2": 48.2, "formula": "K9Se29Zn24", "electron_barrier_eV": 1.97, "hole_barrier_eV": 0.32, "interface_energy_J_per_m2": -1.84, "k_mesh": [6, 4, 1], "largest_force_eV_per_angstrom": 0.031, "relaxation_settled": true, "thickest_mixed_layer_angstrom": 2.9, "contact_atoms": 9, "contact_atoms_over_3.6_angstrom_from_the_semiconductors": 0, "structure_from_the_learned_potential": {"lattice_angstrom": [[4.007, 4.007, 0.0], [-8.015, 4.007, 0.0], [2.14, 1.914, 32.019]], "species": ["Se", "K", "K", "K", "Se", "Se", "Se", "Zn", "Zn", "Zn", "Se", "Se", "Se", "Zn", "Zn", "Zn", "Se", "Se", "Se", "Zn", "Zn", "Zn", "Se", "Se", "Se", "Zn", "Zn", "Zn", "Se", "Se", "Se", "Zn", "Zn", "Zn", "Se", "Se", "Se", "Zn", "Zn", "Zn", "Se", "Se", "Se", "Zn", "Zn", "Zn", "Se", "Se", "Se", "Zn", "Zn", "Zn", "Se", "Se", "Se", "K", "K", "K", "Se", "K", "K", "K"], "cartesian_positions_angstrom": [[0.317, 1.462, -15.445], [-1.867, 3.881, -13.066], [-6.12, 4.043, -12.708], [2.022, 4.039, -12.531], [-4.006, 2.036, -11.447], [-4.003, 5.936, -11.431], [-0.0, 2.034, -11.241], [-1.984, 5.971, -10.005], [-2.034, 2.059, -9.913], [-5.995, 5.989, -9.889], [-6.0, 3.962, -8.501], [-2.016, 4.036, -8.469], [2.012, 4.019, -8.489], [0.011, 4.003, -7.098], [-8.006, 4.011, -7.104], [-4.017, 4.009, -7.083], [-4.012, 6.015, -5.648], [0.001, 2.002, -5.651], [0.002, 6.007, -5.647], [-2.004, 2.004, -4.25], [-2.004, 6.011, -4.25], [2.004, 2.004, -4.25], [-2.004, 4.007, -2.834], [-6.011, 4.007, -2.834], [2.004, 4.007, -2.834], [0.0, 0.0, -1.417], [0.0, 4.007, -1.417], [-4.007, 4.007, -1.417], [0.0, 2.004, 0.0], [0.0, 6.011, 0.0], [-4.007, 6.011, 0.0], [-2.004, 6.011, 1.417], [2.004, 2.004, 1.417], [-2.004, 2.004, 1.417], [-6.011, 4.007, 2.834], [2.004, 4.007, 2.834], [-2.004, 4.007, 2.834], [0.0, 4.007, 4.25], [-4.007, 4.007, 4.25], [-8.014, 4.007, 4.25], [-0.003, 6.012, 5.652], [-4.003, 6.007, 5.649], [-0.006, 2.006, 5.648], [-6.011, 5.999, 7.083], [-2.002, 6.017, 7.106], [-2.011, 2.012, 7.099], [-1.999, 4.012, 8.492], [-6.062, 4.016, 8.502], [2.029, 3.993, 8.47], [-4.039, 4.016, 9.891], [0.05, 3.973, 9.912], [-4.053, 8.027, 10.006], [-3.985, 1.996, 11.249], [-4.081, 6.01, 11.439], [0.035, 2.0, 11.446], [-1.976, 4.01, 12.528], [1.872, 4.146, 13.073], [-5.976, 3.9, 12.72], [-0.5, 6.363, 15.462], [-0.922, 3.004, 16.018], [-3.66, 5.517, 14.928], [1.616, 0.234, 17.098]]}, "structure_relaxed_in_r2scan": {"lattice_angstrom": [[4.007, 4.007, 0.0], [-8.015, 4.007, 0.0], [2.085, 1.978, 32.134]], "species": ["Se", "K", "K", "K", "Se", "Se", "Se", "Zn", "Zn", "Zn", "Se", "Se", "Se", "Zn", "Zn", "Zn", "Se", "Se", "Se", "Zn", "Zn", "Zn", "Se", "Se", "Se", "Zn", "Zn", "Zn", "Se", "Se", "Se", "Zn", "Zn", "Zn", "Se", "Se", "Se", "Zn", "Zn", "Zn", "Se", "Se", "Se", "Zn", "Zn", "Zn", "Se", "Se", "Se", "Zn", "Zn", "Zn", "Se", "Se", "Se", "K", "K", "K", "Se", "K", "K", "K"], "cartesian_positions_angstrom": [[0.359, 1.44, -15.491], [-1.867, 3.874, -13.128], [-6.139, 4.059, -12.74], [2.029, 4.048, -12.588], [-4.013, 2.043, -11.425], [-4.003, 5.93, -11.416], [-0.009, 2.064, -11.229], [-1.992, 5.973, -9.977], [-2.045, 2.062, -9.891], [-5.993, 5.993, -9.872], [-6.004, 3.967, -8.502], [-2.019, 4.038, -8.466], [2.01, 4.023, -8.492], [0.008, 4.004, -7.089], [-8.009, 4.014, -7.094], [-4.022, 4.01, -7.071], [-4.012, 6.018, -5.663], [0.002, 2.005, -5.666], [0.002, 6.007, -5.661], [-2.004, 2.004, -4.25], [-2.004, 6.011, -4.25], [2.004, 2.004, -4.25], [-2.004, 4.007, -2.834], [-6.011, 4.007, -2.834], [2.004, 4.007, -2.834], [0.0, 0.0, -1.417], [0.0, 4.007, -1.417], [-4.007, 4.007, -1.417], [0.0, 2.004, 0.0], [0.0, 6.011, 0.0], [-4.007, 6.011, 0.0], [-2.004, 6.011, 1.417], [2.004, 2.004, 1.417], [-2.004, 2.004, 1.417], [-6.011, 4.007, 2.834], [2.004, 4.007, 2.834], [-2.004, 4.007, 2.834], [0.0, 4.007, 4.25], [-4.007, 4.007, 4.25], [-8.014, 4.007, 4.25], [-0.001, 6.012, 5.663], [-4.001, 6.006, 5.661], [-0.006, 2.005, 5.659], [-6.011, 5.994, 7.066], [-1.999, 6.014, 7.091], [-2.01, 2.008, 7.085], [-1.992, 4.01, 8.487], [-6.055, 4.012, 8.496], [2.032, 3.989, 8.461], [-4.031, 4.02, 9.864], [0.054, 3.961, 9.882], [-4.047, 8.022, 9.97], [-3.958, 1.988, 11.222], [-4.087, 6.013, 11.411], [0.041, 1.994, 11.419], [-1.971, 4.014, 12.567], [1.872, 4.143, 13.115], [-5.956, 3.88, 12.733], [-0.51, 6.39, 15.476], [-0.952, 2.984, 16.042], [-3.673, 5.538, 14.986], [1.599, 0.265, 17.113]]}}], "notes_on_the_results": {"notes": ["in cells 1, 2 and 3 the two interfaces together are rich in the semiconductor's anions, as the search could choose among a face's endings and add atoms; a real contact with fewer to draw on could have another barrier", "in cells 1, 2 and 3 none of the contact's atoms is clear of the semiconductor's, so the Fermi level is the reacted layer's, which needn't be a metal", "the chemical potentials given are in the middle of the range that the two crystals allow; the search could add or remove atoms at those, as if from a reservoir, and the interface energy includes what that gained; had the two crystals been their only source, with pure elements left over, the same cells would give about −1.2 J/m², or less if those elements reacted in turn", "at electron barriers under 0.22 eV the Fermi level is inside r²SCAN's own conduction band, whose electrons may hold the barrier up", "at hole barriers under 0.21 eV the Fermi level is inside r²SCAN's own valence band, whose holes may hold the barrier up", "in all of its cells the two crystals have mixed, so the interface isn't abrupt: the barrier there is that of the mixed layer found, and not of the contact's own crystal and face, and the interface energy includes the heat of that reaction, as far as this thin cell and short search let it go", "in cells 1 and 3 the thin contact has sheared, changed its structure or lost its order, as most atoms in its middle have left its crystal's sites, and the interface energy includes what that gained", "the calculated gap is 0.2 to 0.4 eV narrower than the measured one"]}, "run_times": ["structure search with the learned potential PET-MAD, 3 runs (62 to 81 atoms): 262 to 390 s each on 16 vCPUs (AMD EPYC, Intel Xeon).", "r²SCAN relaxation in our DFT code, 3 runs (62 to 81 atoms): 63 to 88 s each on 16 vCPUs (AMD EPYC, Intel Xeon).", "r²SCAN single point in our DFT code (79 atoms): 312 s on 16 vCPUs (Intel Xeon).", "r²SCAN single point in our DFT code, 2 runs (62 to 81 atoms): 66 to 100 s each on 16 vCPUs (AMD EPYC)."]}